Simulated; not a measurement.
{"formula": "Y5CSe4", "space_group": "I4/m", "property": "Bader charges", "method": {"name": "r²SCAN, with Bader's analysis of the density", "program": "our DFT code", "known_error": "In our tests on over 100 crystals, our DFT code's and VASP's mean charges of an element differed by 0.01 e in the median, and by about 0.3 e at most, in perchlorates, where our DFT code's match a calculation with all the electrons."}, "notes": ["A Bader charge is not an oxidation state: in a salt it's usually smaller, and in an alloy it also counts how the atoms share the space.", "Our own script averages the atoms' charges, and gives any maximum of the density on a bond between two like atoms of a non-metal or metalloid to those atoms.", "Electrons between the atoms, as in an electride, count as an atom's unless the density has a maximum there."], "values": {"mean_charges_e": {"Y": 1.73, "C": -2.42, "Se": -1.56}, "mean_basin_volumes_Å3": {"Y": 15.7, "C": 23.2, "Se": 31.1}}, "structure": {"cell": {"a": 8.943, "c": 5.654}, "sites": [["Y", "2a", 0, 0, 0], ["Y", "8h", 0.2386, 0.4099, 0], ["C", "2b", 0, 0, 0.5], ["Se", "8h", 0.0925, 0.6949, 0]], "relaxed_in": "r²SCAN", "starting_structure": "a calculated one from the Open Quantum Materials Database"}, "ground_state": {"method": "r²SCAN", "program": "our DFT code", "energy_above_hull_meV_per_atom": 29, "magnetic_order": "none"}, "run_times": {"this_property": ["Our DFT code, r²SCAN single point with Bader charges (10 atoms, 384 k-points): 24 s on 4 vCPUs (AMD EPYC)."]}}